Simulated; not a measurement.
{"series": "Bi in Ge", "what_changes": "the dopant's concentration, and with it the shape of its ordered array", "about": "These values are gathered from the members' own records, and the series may have further members that aren't given here. A pair of members is compared in the methods that have both. The methods disagree on it if two put it in opposite orders, each by more than any stated margin, and it's otherwise too close to tell if one is within that margin. Signs are counted likewise. A percentage is null where the mean size is within the margin. Agreement between methods doesn't show that they're right.", "quantities": [{"quantity": "free electrons for each dopant, with holes negative", "methods_and_checks": ["Plane-wave PAW calculations in VASP 6.6.1 (our patched build) of ordered supercells with the undoped lattice, on r²SCAN's structures (with rVV10 in a layered host), with no spin–orbit coupling. Our own script unfolds their bands onto the host's."], "members": [{"member": "0.463% of the Ge sites (2.0×10²⁰ cm⁻³)", "note": "In r²SCAN and TASK the undoped host has a valley further into the gap than the edge that is followed.", "r²SCAN": 1.0, "TASK": 1.0, "LAK": 1.0}, {"member": "0.781% of the Ge sites (3.4×10²⁰ cm⁻³)", "note": "In HSE06, r²SCAN and TASK the undoped host has a valley further into the gap than the edge that is followed. In LAK it mixes so much with the band that its mass is rough.", "HSE06": 1.0, "r²SCAN": 1.0, "TASK": 1.0, "LAK": 1.0}, {"member": "1.56% of the Ge sites (6.8×10²⁰ cm⁻³)", "note": "In HSE06, r²SCAN and TASK the undoped host has a valley further into the gap than the edge that is followed.", "HSE06": 1.0, "r²SCAN": 1.0, "TASK": 1.0, "LAK": 1.0}, {"member": "1.85% of the Ge sites (8.1×10²⁰ cm⁻³)", "note": "In HSE06, r²SCAN and TASK the undoped host has a valley further into the gap than the edge that is followed.", "HSE06": 1.0, "r²SCAN": 1.0, "TASK": 1.0, "LAK": 1.0}, {"member": "3.12% of the Ge sites (1.4×10²¹ cm⁻³)", "note": "In HSE06, r²SCAN, TASK and LAK its effect on the Fermi level is uncertain. In HSE06, r²SCAN and TASK the undoped host has a valley further into the gap than the edge that is followed.", "HSE06": 1.0, "r²SCAN": 1.0, "TASK": 1.0, "LAK": 1.0}], "agreement": {"margin": 0.15, "all methods": {"on_each_member's_sign": {"agree": 5, "disagree": 0}, "on_each_pair's_order": {"agree": 0, "disagree": 0, "too_close_to_tell": 10}}, "TASK against r²SCAN": {"on_each_member's_sign": {"agree": 5, "disagree": 0}, "on_each_pair's_order": {"agree": 0, "disagree": 0, "too_close_to_tell": 10}, "mean_difference": 0.0, "mean_absolute_difference_as_percent_of_the_mean_size": 0.0, "mean_absolute_difference_in_changes_between_members_as_percent_of_their_mean_size": null}, "LAK against r²SCAN": {"on_each_member's_sign": {"agree": 5, "disagree": 0}, "on_each_pair's_order": {"agree": 0, "disagree": 0, "too_close_to_tell": 10}, "mean_difference": 0.0, "mean_absolute_difference_as_percent_of_the_mean_size": 0.0, "mean_absolute_difference_in_changes_between_members_as_percent_of_their_mean_size": null}, "HSE06 against r²SCAN": {"on_each_member's_sign": {"agree": 4, "disagree": 0}, "on_each_pair's_order": {"agree": 0, "disagree": 0, "too_close_to_tell": 6}, "mean_difference": 0.0, "mean_absolute_difference_as_percent_of_the_mean_size": 0.0, "mean_absolute_difference_in_changes_between_members_as_percent_of_their_mean_size": null}}}, {"quantity": "the change in the gap between the host's band edges, at the undoped lattice, in eV", "methods_and_checks": ["Plane-wave PAW calculations in VASP 6.6.1 (our patched build) of ordered supercells with the undoped lattice, on r²SCAN's structures (with rVV10 in a layered host), with no spin–orbit coupling. Our own script unfolds their bands onto the host's. None of these functionals has the carriers' dynamical screening, which narrows a real doped crystal's gap, and only the hybrid has part of their exchange. The gap's narrowing by carriers missed our check: for Si in β-Ga₂O₃ and Zn in GaAs, HSE06 gave only about 12% of that inferred from measurements, and the meta-GGAs about 5%. It missed our check on the differences between one host's dopants. The array's shape matters. For 147 dopants in two shapes of cell, scaled to one concentration, r²SCAN's change of gap differed by a median of 0.012 eV (28% of it), and for one in ten by over 0.04 eV, or more than its own size. The edges are the host's own, at Γ and at L, and each is the mean of any states that the dopant splits, at one k-point of the cell. Its own states, a split-off one or another valley may lie further into the gap."], "members": [{"member": "0.463% of the Ge sites (2.0×10²⁰ cm⁻³)", "note": "In r²SCAN and TASK the undoped host has a valley further into the gap than the edge that is followed.", "r²SCAN": -0.016, "TASK": -0.023, "LAK": -0.023}, {"member": "0.781% of the Ge sites (3.4×10²⁰ cm⁻³)", "note": "In HSE06, r²SCAN and TASK the undoped host has a valley further into the gap than the edge that is followed. In LAK it mixes so much with the band that its mass is rough.", "HSE06": -0.037, "r²SCAN": -0.024, "TASK": -0.034, "LAK": -0.033}, {"member": "1.56% of the Ge sites (6.8×10²⁰ cm⁻³)", "note": "In HSE06, r²SCAN and TASK the undoped host has a valley further into the gap than the edge that is followed.", "HSE06": -0.059, "r²SCAN": -0.036, "TASK": -0.053, "LAK": -0.05}, {"member": "1.85% of the Ge sites (8.1×10²⁰ cm⁻³)", "note": "In HSE06, r²SCAN and TASK the undoped host has a valley further into the gap than the edge that is followed.", "HSE06": -0.073, "r²SCAN": -0.043, "TASK": -0.065, "LAK": -0.064}, {"member": "3.12% of the Ge sites (1.4×10²¹ cm⁻³)", "note": "In HSE06, r²SCAN, TASK and LAK its effect on the Fermi level is uncertain. In HSE06, r²SCAN and TASK the undoped host has a valley further into the gap than the edge that is followed.", "HSE06": -0.073, "r²SCAN": -0.056, "TASK": -0.087, "LAK": -0.081}], "agreement": {"margin": 0.01, "all methods": {"on_each_member's_sign": {"agree": 5, "disagree": 0}, "on_each_pair's_order": {"agree": 7, "disagree": 0, "too_close_to_tell": 3}}, "TASK against r²SCAN": {"on_each_member's_sign": {"agree": 5, "disagree": 0}, "on_each_pair's_order": {"agree": 8, "disagree": 0, "too_close_to_tell": 2}, "mean_difference": -0.0174, "mean_absolute_difference_as_percent_of_the_mean_size": 49.7, "mean_absolute_difference_in_changes_between_members_as_percent_of_their_mean_size": 60.6}, "LAK against r²SCAN": {"on_each_member's_sign": {"agree": 5, "disagree": 0}, "on_each_pair's_order": {"agree": 8, "disagree": 0, "too_close_to_tell": 2}, "mean_difference": -0.0152, "mean_absolute_difference_as_percent_of_the_mean_size": 43.4, "mean_absolute_difference_in_changes_between_members_as_percent_of_their_mean_size": 48.5}, "HSE06 against r²SCAN": {"on_each_member's_sign": {"agree": 4, "disagree": 0}, "on_each_pair's_order": {"agree": 4, "disagree": 0, "too_close_to_tell": 2}, "mean_difference": -0.0207, "mean_absolute_difference_as_percent_of_the_mean_size": 52.2, "mean_absolute_difference_in_changes_between_members_as_percent_of_their_mean_size": 55.3}}}, {"quantity": "the Fermi level's depth into the conduction band, in eV", "methods_and_checks": ["Plane-wave PAW calculations in VASP 6.6.1 (our patched build) of ordered supercells with the undoped lattice, on r²SCAN's structures (with rVV10 in a layered host), with no spin–orbit coupling. Our own script unfolds their bands onto the host's. The rise of the absorption edge, or of the Fermi level over the valence edge, missed our check: for 10 donors in oxides and GaN, HSE06's was always above the measured one, by a median of 0.24 eV, or 82%, and the meta-GGAs' by 0.23 to 0.29 eV. It had the right order in 39 of the 41 pairs of one lab's samples that differ by over 0.05 eV. Between two shapes of cell, for 120 donors and acceptors in r²SCAN, the dopant's effect on the Fermi level differed by a median of 0.006 eV (2% of its depth), and for one in ten by over 0.04 eV (9%). Its effect on the mass differed by under 4% of the mass for nine in ten."], "members": [{"member": "0.463% of the Ge sites (2.0×10²⁰ cm⁻³)", "note": "In r²SCAN and TASK the undoped host has a valley further into the gap than the edge that is followed.", "r²SCAN": 0.205, "TASK": 0.186, "LAK": 0.179}, {"member": "0.781% of the Ge sites (3.4×10²⁰ cm⁻³)", "note": "In HSE06, r²SCAN and TASK the undoped host has a valley further into the gap than the edge that is followed. In LAK it mixes so much with the band that its mass is rough.", "HSE06": 0.285, "r²SCAN": 0.292, "TASK": 0.275, "LAK": 0.255}, {"member": "1.56% of the Ge sites (6.8×10²⁰ cm⁻³)", "note": "In HSE06, r²SCAN and TASK the undoped host has a valley further into the gap than the edge that is followed.", "HSE06": 0.399, "r²SCAN": 0.404, "TASK": 0.406, "LAK": 0.36}, {"member": "1.85% of the Ge sites (8.1×10²⁰ cm⁻³)", "note": "In HSE06, r²SCAN and TASK the undoped host has a valley further into the gap than the edge that is followed.", "HSE06": 0.437, "r²SCAN": 0.433, "TASK": 0.445, "LAK": 0.401}, {"member": "3.12% of the Ge sites (1.4×10²¹ cm⁻³)", "note": "In HSE06, r²SCAN, TASK and LAK its effect on the Fermi level is uncertain. In HSE06, r²SCAN and TASK the undoped host has a valley further into the gap than the edge that is followed.", "HSE06": 0.479, "r²SCAN": 0.499, "TASK": 0.503, "LAK": 0.449}], "agreement": {"margin": 0.03, "all methods": {"on_each_member's_sign": {"agree": 5, "disagree": 0}, "on_each_pair's_order": {"agree": 9, "disagree": 0, "too_close_to_tell": 1}}, "TASK against r²SCAN": {"on_each_member's_sign": {"agree": 5, "disagree": 0}, "on_each_pair's_order": {"agree": 9, "disagree": 0, "too_close_to_tell": 1}, "mean_difference": -0.0036, "mean_absolute_difference_as_percent_of_the_mean_size": 2.9, "mean_absolute_difference_in_changes_between_members_as_percent_of_their_mean_size": 11.4}, "LAK against r²SCAN": {"on_each_member's_sign": {"agree": 5, "disagree": 0}, "on_each_pair's_order": {"agree": 9, "disagree": 0, "too_close_to_tell": 1}, "mean_difference": -0.0378, "mean_absolute_difference_as_percent_of_the_mean_size": 10.3, "mean_absolute_difference_in_changes_between_members_as_percent_of_their_mean_size": 8.2}, "HSE06 against r²SCAN": {"on_each_member's_sign": {"agree": 4, "disagree": 0}, "on_each_pair's_order": {"agree": 5, "disagree": 0, "too_close_to_tell": 1}, "mean_difference": -0.007, "mean_absolute_difference_as_percent_of_the_mean_size": 2.2, "mean_absolute_difference_in_changes_between_members_as_percent_of_their_mean_size": 11.4}}}, {"quantity": "the electrons' optical mass, in free electron masses", "methods_and_checks": ["Plane-wave PAW calculations in VASP 6.6.1 (our patched build) of ordered supercells with the undoped lattice, on r²SCAN's structures (with rVV10 in a layered host), with no spin–orbit coupling. Our own script unfolds their bands onto the host's. The masses missed our check against measured plasma energies: for 10 pairs of host and dopant, HSE06's median error was 32%, and the meta-GGAs' 19 to 34%. In HSE06, Mo in In₂O₃ got no mass, and counts as a miss. P in Ge was within 1%, Sn in In₂O₃ about 10% too light, C in GaAs 45% too heavy, and Nb in SrTiO₃ 65% too light. Two labs' masses for Al in ZnO themselves differ by a factor of 1.8. Between two shapes of cell, for 120 donors and acceptors in r²SCAN, the dopant's effect on the Fermi level differed by a median of 0.006 eV (2% of its depth), and for one in ten by over 0.04 eV (9%). Its effect on the mass differed by under 4% of the mass for nine in ten."], "members": [{"member": "0.463% of the Ge sites (2.0×10²⁰ cm⁻³)", "note": "In r²SCAN and TASK the undoped host has a valley further into the gap than the edge that is followed.", "r²SCAN": 0.137, "TASK": 0.145, "LAK": 0.159}, {"member": "0.781% of the Ge sites (3.4×10²⁰ cm⁻³)", "note": "In HSE06, r²SCAN and TASK the undoped host has a valley further into the gap than the edge that is followed. In LAK it mixes so much with the band that its mass is rough.", "HSE06": 0.148, "r²SCAN": 0.148, "TASK": 0.156, "LAK": 0.166}, {"member": "1.56% of the Ge sites (6.8×10²⁰ cm⁻³)", "note": "In HSE06, r²SCAN and TASK the undoped host has a valley further into the gap than the edge that is followed.", "HSE06": 0.169, "r²SCAN": 0.17, "TASK": 0.174, "LAK": 0.188}, {"member": "1.85% of the Ge sites (8.1×10²⁰ cm⁻³)", "note": "In HSE06, r²SCAN and TASK the undoped host has a valley further into the gap than the edge that is followed.", "HSE06": 0.176, "r²SCAN": 0.177, "TASK": 0.175, "LAK": 0.192}, {"member": "3.12% of the Ge sites (1.4×10²¹ cm⁻³)", "note": "In HSE06, r²SCAN, TASK and LAK its effect on the Fermi level is uncertain. In HSE06, r²SCAN and TASK the undoped host has a valley further into the gap than the edge that is followed.", "HSE06": 0.198, "r²SCAN": 0.2, "TASK": 0.194, "LAK": 0.213}], "agreement": {"margin": 0.02, "all methods": {"on_each_member's_sign": {"agree": 5, "disagree": 0}, "on_each_pair's_order": {"agree": 4, "disagree": 0, "too_close_to_tell": 6}}, "TASK against r²SCAN": {"on_each_member's_sign": {"agree": 5, "disagree": 0}, "on_each_pair's_order": {"agree": 4, "disagree": 0, "too_close_to_tell": 6}, "mean_difference": 0.0024, "mean_absolute_difference_as_percent_of_the_mean_size": 3.4, "mean_absolute_difference_in_changes_between_members_as_percent_of_their_mean_size": 24.5}, "LAK against r²SCAN": {"on_each_member's_sign": {"agree": 5, "disagree": 0}, "on_each_pair's_order": {"agree": 8, "disagree": 0, "too_close_to_tell": 2}, "mean_difference": 0.0172, "mean_absolute_difference_as_percent_of_the_mean_size": 10.3, "mean_absolute_difference_in_changes_between_members_as_percent_of_their_mean_size": 13.5}, "HSE06 against r²SCAN": {"on_each_member's_sign": {"agree": 4, "disagree": 0}, "on_each_pair's_order": {"agree": 5, "disagree": 0, "too_close_to_tell": 1}, "mean_difference": -0.001, "mean_absolute_difference_as_percent_of_the_mean_size": 0.6, "mean_absolute_difference_in_changes_between_members_as_percent_of_their_mean_size": 3.7}}}, {"quantity": "the electrons' optical mass over that of the undoped host's rigid bands with as many, less one, in %", "methods_and_checks": ["Plane-wave PAW calculations in VASP 6.6.1 (our patched build) of ordered supercells with the undoped lattice, on r²SCAN's structures (with rVV10 in a layered host), with no spin–orbit coupling. Our own script unfolds their bands onto the host's. Between two shapes of cell, for 120 donors and acceptors in r²SCAN, the dopant's effect on the Fermi level differed by a median of 0.006 eV (2% of its depth), and for one in ten by over 0.04 eV (9%). Its effect on the mass differed by under 4% of the mass for nine in ten."], "members": [{"member": "0.463% of the Ge sites (2.0×10²⁰ cm⁻³)", "note": "In r²SCAN and TASK the undoped host has a valley further into the gap than the edge that is followed.", "r²SCAN": 2.0, "TASK": 5.0, "LAK": 6.0}, {"member": "0.781% of the Ge sites (3.4×10²⁰ cm⁻³)", "note": "In HSE06, r²SCAN and TASK the undoped host has a valley further into the gap than the edge that is followed. In LAK it mixes so much with the band that its mass is rough.", "HSE06": 2.0, "r²SCAN": 3.0, "TASK": 5.0, "LAK": 6.0}, {"member": "1.56% of the Ge sites (6.8×10²⁰ cm⁻³)", "note": "In HSE06, r²SCAN and TASK the undoped host has a valley further into the gap than the edge that is followed.", "HSE06": 2.0, "r²SCAN": 3.0, "TASK": 5.0, "LAK": 5.0}, {"member": "1.85% of the Ge sites (8.1×10²⁰ cm⁻³)", "note": "In HSE06, r²SCAN and TASK the undoped host has a valley further into the gap than the edge that is followed.", "HSE06": 1.0, "r²SCAN": 2.0, "TASK": 3.0, "LAK": 3.0}, {"member": "3.12% of the Ge sites (1.4×10²¹ cm⁻³)", "note": "In HSE06, r²SCAN, TASK and LAK its effect on the Fermi level is uncertain. In HSE06, r²SCAN and TASK the undoped host has a valley further into the gap than the edge that is followed.", "HSE06": -1.0, "r²SCAN": 0.0, "TASK": 0.0, "LAK": 0.0}], "agreement": {"margin": 8.0, "all methods": {"on_each_member's_sign": {"agree": 0, "disagree": 0, "too_close_to_tell": 5}, "on_each_pair's_order": {"agree": 0, "disagree": 0, "too_close_to_tell": 10}}, "TASK against r²SCAN": {"on_each_member's_sign": {"agree": 0, "disagree": 0, "too_close_to_tell": 5}, "on_each_pair's_order": {"agree": 0, "disagree": 0, "too_close_to_tell": 10}, "mean_difference": 1.6, "mean_absolute_difference_as_percent_of_the_mean_size": null, "mean_absolute_difference_in_changes_between_members_as_percent_of_their_mean_size": null}, "LAK against r²SCAN": {"on_each_member's_sign": {"agree": 0, "disagree": 0, "too_close_to_tell": 5}, "on_each_pair's_order": {"agree": 0, "disagree": 0, "too_close_to_tell": 10}, "mean_difference": 2.0, "mean_absolute_difference_as_percent_of_the_mean_size": null, "mean_absolute_difference_in_changes_between_members_as_percent_of_their_mean_size": null}, "HSE06 against r²SCAN": {"on_each_member's_sign": {"agree": 0, "disagree": 0, "too_close_to_tell": 4}, "on_each_pair's_order": {"agree": 0, "disagree": 0, "too_close_to_tell": 6}, "mean_difference": -1.0, "mean_absolute_difference_as_percent_of_the_mean_size": null, "mean_absolute_difference_in_changes_between_members_as_percent_of_their_mean_size": null}}}, {"quantity": "the rise of the vertical absorption edge with electrons, at the undoped lattice, in eV", "methods_and_checks": ["Plane-wave PAW calculations in VASP 6.6.1 (our patched build) of ordered supercells with the undoped lattice, on r²SCAN's structures (with rVV10 in a layered host), with no spin–orbit coupling. Our own script unfolds their bands onto the host's. None of these functionals has the carriers' dynamical screening, which narrows a real doped crystal's gap, and only the hybrid has part of their exchange. The rise of the absorption edge, or of the Fermi level over the valence edge, missed our check: for 10 donors in oxides and GaN, HSE06's was always above the measured one, by a median of 0.24 eV, or 82%, and the meta-GGAs' by 0.23 to 0.29 eV. It had the right order in 39 of the 41 pairs of one lab's samples that differ by over 0.05 eV."], "members": [{"member": "0.463% of the Ge sites (2.0×10²⁰ cm⁻³)", "note": "In r²SCAN and TASK the undoped host has a valley further into the gap than the edge that is followed.", "r²SCAN": 0.256, "TASK": 0.249, "LAK": 0.128}, {"member": "0.781% of the Ge sites (3.4×10²⁰ cm⁻³)", "note": "In HSE06, r²SCAN and TASK the undoped host has a valley further into the gap than the edge that is followed. In LAK it mixes so much with the band that its mass is rough.", "HSE06": 0.292, "r²SCAN": 0.338, "TASK": 0.33, "LAK": 0.197}, {"member": "1.56% of the Ge sites (6.8×10²⁰ cm⁻³)", "note": "In HSE06, r²SCAN and TASK the undoped host has a valley further into the gap than the edge that is followed.", "HSE06": 0.391, "r²SCAN": 0.444, "TASK": 0.452, "LAK": 0.29}, {"member": "1.85% of the Ge sites (8.1×10²⁰ cm⁻³)", "note": "In HSE06, r²SCAN and TASK the undoped host has a valley further into the gap than the edge that is followed.", "HSE06": 0.415, "r²SCAN": 0.467, "TASK": 0.482, "LAK": 0.318}, {"member": "3.12% of the Ge sites (1.4×10²¹ cm⁻³)", "note": "In HSE06, r²SCAN, TASK and LAK its effect on the Fermi level is uncertain. In HSE06, r²SCAN and TASK the undoped host has a valley further into the gap than the edge that is followed.", "HSE06": 0.463, "r²SCAN": 0.525, "TASK": 0.526, "LAK": 0.355}], "agreement": {"margin": 0.03, "all methods": {"on_each_member's_sign": {"agree": 5, "disagree": 0}, "on_each_pair's_order": {"agree": 9, "disagree": 0, "too_close_to_tell": 1}}, "TASK against r²SCAN": {"on_each_member's_sign": {"agree": 5, "disagree": 0}, "on_each_pair's_order": {"agree": 9, "disagree": 0, "too_close_to_tell": 1}, "mean_difference": 0.0018, "mean_absolute_difference_as_percent_of_the_mean_size": 1.9, "mean_absolute_difference_in_changes_between_members_as_percent_of_their_mean_size": 9.1}, "LAK against r²SCAN": {"on_each_member's_sign": {"agree": 5, "disagree": 0}, "on_each_pair's_order": {"agree": 9, "disagree": 0, "too_close_to_tell": 1}, "mean_difference": -0.148, "mean_absolute_difference_as_percent_of_the_mean_size": 36.6, "mean_absolute_difference_in_changes_between_members_as_percent_of_their_mean_size": 14.5}, "HSE06 against r²SCAN": {"on_each_member's_sign": {"agree": 4, "disagree": 0}, "on_each_pair's_order": {"agree": 5, "disagree": 0, "too_close_to_tell": 1}, "mean_difference": -0.0533, "mean_absolute_difference_as_percent_of_the_mean_size": 12.0, "mean_absolute_difference_in_changes_between_members_as_percent_of_their_mean_size": 8.4}}}, {"quantity": "the change in the gap once the lattice is free, in eV", "methods_and_checks": ["Plane-wave PAW calculations in VASP 6.6.1 (our patched build) of ordered supercells with the undoped lattice, on r²SCAN's structures (with rVV10 in a layered host), with no spin–orbit coupling. Our own script unfolds their bands onto the host's. None of these functionals has the carriers' dynamical screening, which narrows a real doped crystal's gap, and only the hybrid has part of their exchange. The gap's narrowing by carriers missed our check: for Si in β-Ga₂O₃ and Zn in GaAs, HSE06 gave only about 12% of that inferred from measurements, and the meta-GGAs about 5%. It missed our check on the differences between one host's dopants. The array's shape matters. For 147 dopants in two shapes of cell, scaled to one concentration, r²SCAN's change of gap differed by a median of 0.012 eV (28% of it), and for one in ten by over 0.04 eV, or more than its own size. The edges are the host's own, at Γ and at L, and each is the mean of any states that the dopant splits, at one k-point of the cell. Its own states, a split-off one or another valley may lie further into the gap. To that is added the undoped host's change of gap, in r²SCAN, under the strain that would free the doped cell."], "members": [{"member": "0.781% of the Ge sites (3.4×10²⁰ cm⁻³)", "note": "In HSE06, r²SCAN and TASK the undoped host has a valley further into the gap than the edge that is followed. In LAK it mixes so much with the band that its mass is rough.", "HSE06": -0.064, "r²SCAN": -0.052, "TASK": -0.062, "LAK": -0.061}, {"member": "1.56% of the Ge sites (6.8×10²⁰ cm⁻³)", "note": "In HSE06, r²SCAN and TASK the undoped host has a valley further into the gap than the edge that is followed.", "HSE06": -0.112, "r²SCAN": -0.089, "TASK": -0.106, "LAK": -0.104}, {"member": "1.85% of the Ge sites (8.1×10²⁰ cm⁻³)", "note": "In HSE06, r²SCAN and TASK the undoped host has a valley further into the gap than the edge that is followed.", "HSE06": -0.135, "r²SCAN": -0.105, "TASK": -0.127, "LAK": -0.126}, {"member": "3.12% of the Ge sites (1.4×10²¹ cm⁻³)", "note": "In HSE06, r²SCAN, TASK and LAK its effect on the Fermi level is uncertain. In HSE06, r²SCAN and TASK the undoped host has a valley further into the gap than the edge that is followed.", "HSE06": -0.17, "r²SCAN": -0.154, "TASK": -0.185, "LAK": -0.178}], "agreement": {"margin": 0.01, "all methods": {"on_each_member's_sign": {"agree": 4, "disagree": 0}, "on_each_pair's_order": {"agree": 6, "disagree": 0}}, "r²SCAN against HSE06": {"on_each_member's_sign": {"agree": 4, "disagree": 0}, "on_each_pair's_order": {"agree": 6, "disagree": 0}, "mean_difference": 0.0203, "mean_absolute_difference_as_percent_of_the_mean_size": 16.8, "mean_absolute_difference_in_changes_between_members_as_percent_of_their_mean_size": 17.9}, "TASK against HSE06": {"on_each_member's_sign": {"agree": 4, "disagree": 0}, "on_each_pair's_order": {"agree": 6, "disagree": 0}, "mean_difference": 0.00025, "mean_absolute_difference_as_percent_of_the_mean_size": 6.4, "mean_absolute_difference_in_changes_between_members_as_percent_of_their_mean_size": 21.4}, "LAK against HSE06": {"on_each_member's_sign": {"agree": 4, "disagree": 0}, "on_each_pair's_order": {"agree": 6, "disagree": 0}, "mean_difference": 0.003, "mean_absolute_difference_as_percent_of_the_mean_size": 5.8, "mean_absolute_difference_in_changes_between_members_as_percent_of_their_mean_size": 16.4}}}, {"quantity": "the lattice's mean linear strain over the dopants' density, in Å³", "methods_and_checks": ["r²SCAN in VASP 6.6.1 (our patched build): the stress of an ordered supercell, relaxed at the undoped lattice, over the host's stiffness. Against measured lattices, for 17 dopants in Si, Ge, diamond, GaAs, GaSb and two oxides, the median error in the strain over the dopants' density was 0.25 Å³, or 9%, with every sign right, which passed our check. In those oxides, Nb's in SrTiO₃ was 1% too large, and Sn's in In₂O₃ 37% too small. It has no layered host. "], "members": [{"member": "0.781% of the Ge sites (3.4×10²⁰ cm⁻³)", "note": "In HSE06, r²SCAN and TASK the undoped host has a valley further into the gap than the edge that is followed. In LAK it mixes so much with the band that its mass is rough.", "r²SCAN": 7.99}, {"member": "1.56% of the Ge sites (6.8×10²⁰ cm⁻³)", "note": "In HSE06, r²SCAN and TASK the undoped host has a valley further into the gap than the edge that is followed.", "r²SCAN": 7.73}, {"member": "1.85% of the Ge sites (8.1×10²⁰ cm⁻³)", "note": "In HSE06, r²SCAN and TASK the undoped host has a valley further into the gap than the edge that is followed.", "r²SCAN": 7.58}, {"member": "3.12% of the Ge sites (1.4×10²¹ cm⁻³)", "note": "In HSE06, r²SCAN, TASK and LAK its effect on the Fermi level is uncertain. In HSE06, r²SCAN and TASK the undoped host has a valley further into the gap than the edge that is followed.", "r²SCAN": 7.02}]}]}